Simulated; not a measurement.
{"formula": "SrCuAs", "space_group": "P6_3/mmc", "property": "spin–orbit splittings at the band edges", "method": {"name": "r²SCAN with spin–orbit coupling", "program": "dft", "known_error": "In our tests on 11 semiconductors with no atom heavier than tellurium, r²SCAN's split-off energies were typically 5% under the measured ones (in Carrier and Wei, arXiv:cond-mat/0403409), while its gaps are usually too narrow, and its spin splittings have had only one test against measurement (Sakano et al., arXiv:1205.3005)."}, "notes": ["The bands, and so the gap, were made self-consistent with spin–orbit coupling, with no atom moved.", "The crystal has an inversion, which with time reversal keeps every level twofold, so no band's spins are split."], "caution": "The crystal's structure or ground state is in some doubt; see the notes after the results.", "structure": {"cell": {"a": 4.247, "c": 8.565}, "sites": [["Sr", "2a", 0, 0, 0], ["Cu", "2c", "1/3", "2/3", 0.25], ["As", "2d", "1/3", "2/3", 0.75]], "relaxed_in": "r²SCAN", "starting_structure": "a calculated one from the Materials Project"}, "values": {"r²SCAN_gap_without_the_coupling_eV": 0.1, "r²SCAN_gap_with_the_coupling_eV": 0.07, "valence_top_at": "Γ", "conduction_bottom_at": "M", "valence_spin_splitting_meV": 0, "valence_spin_splitting_coefficient_α_eV_Å": 0, "conduction_spin_splitting_meV": 0, "conduction_spin_splitting_coefficient_α_eV_Å": 0}, "ground_state": {"method": "r²SCAN", "program": "dft", "energy_above_hull_meV_per_atom": 0, "magnetic_order": "none"}, "notes_on_the_results": {"notes": ["Without the coupling, neither edge is a threefold level that lies clear of the other bands, so no split-off energy is given.", "The remaining notes are on the crystal's structure and ground state.", "In r²SCAN, a gap as narrow as this crystal's is often half the real one, or less."]}, "run_times": {"this_property": ["r²SCAN+SOC single point with band energies (6 atoms, 196 k-points, with a search for the band edges): 31 s on 16 vCPUs (AMD EPYC)."]}}